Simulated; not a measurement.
{"formula": "Cu(OH)F", "space_group": "P2_1/c", "property": "a calculation that gave no result", "of": {"calculation": "magnetocrystalline anisotropy", "settings": {"functional": "r2SCAN", "self-consistent": false}}, "method": {"name": "magnetocrystalline anisotropy, for the crystal as relaxed in r²SCAN+U+rVV10 (U = 3 eV on Cu)", "program": "dft"}, "notes": ["The remaining notes are on the crystal's structure and ground state.", "In our tests on ten oxides and oxychlorides of divalent Cu, the gap in r²SCAN with a U missed measured ones by 0.4 eV on average, and was from 1.0 too narrow to 0.4 too wide.", "r²SCAN+U+rVV10 can choose the wrong magnetic order, or give one to a crystal that really has none."], "structure": {"cell": {"a": 5.041, "b": 6.3, "c": 5.269, "beta": 113.06}, "sites": [["Cu", "4e", 0.0086, 0.1208, 0.2423], ["O", "4e", 0.1789, 0.637, 0.6635], ["H", "4e", 0.3923, 0.6357, 0.7484], ["F", "4e", 0.2671, 0.1148, 0.6301]], "relaxed_in": "r²SCAN+U+rVV10 (U = 3 eV on Cu)", "starting_structure": "a measured one from the Crystallography Open Database"}, "ground_state": {"method": "r²SCAN+U+rVV10", "program": "dft", "energy_above_hull_meV_per_atom": 0, "magnetic_order": "antiferromagnetic"}, "notes_on_the_results": {"notes": ["The anisotropy is not settled, since second variation couldn't be solved, and self-consistent runs alone aren't made for an order of so low a symmetry. The finest k-mesh has 30 points, with a smearing of 0.05 eV."]}, "run_times": {"this_calculation": ["r²SCAN single point with force-theorem magnetic anisotropy, stopped by an error (32 atoms, 30 k-points, spin-polarised): 45 s on 16 vCPUs (AMD EPYC).", "r²SCAN single point (32 atoms, 30 k-points, spin-polarised): 16 s on 16 vCPUs (AMD EPYC).", "pymatgen, Ewald sums of magnetic dipoles: 1 s on 4 vCPUs (AMD EPYC).", "Together these used 16 vCPU-minutes."]}}